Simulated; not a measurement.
{"formula": "Fe2P2O7", "space_group": "P2_1/c", "property": "a calculation that gave no result", "of": {"calculation": "magnetocrystalline anisotropy", "settings": {"functional": "r2SCAN", "self-consistent": false}}, "method": {"name": "magnetocrystalline anisotropy, for the crystal as relaxed in r²SCAN+U (U = 2.5 eV on Fe)", "program": "dft"}, "notes": ["The remaining notes are on the crystal's structure and ground state.", "In our tests on oxides, the gap in r²SCAN with a U missed measured ones by 0.5 eV on average, and was about as often too wide as too narrow.", "r²SCAN+U can choose the wrong magnetic order, or give one to a crystal that really has none."], "caution": "The crystal's structure or ground state is in some doubt; see the notes after the results.", "structure": {"cell": {"a": 7.116, "b": 8.516, "c": 9.009, "beta": 114.23}, "sites": [["Fe", "4e", 0.2052, 0.0578, 0.3257], ["Fe", "4e", 0.2653, 0.0696, 0.8898], ["P", "4e", 0.029, 0.7246, 0.9683], ["P", "4e", 0.4402, 0.7339, 0.2599], ["O", "4e", 0.0196, 0.0927, 0.6568], ["O", "4e", 0.0506, 0.6164, 0.3994], ["O", "4e", 0.1241, 0.2303, 0.4525], ["O", "4e", 0.2446, 0.6714, 0.1045], ["O", "4e", 0.3884, 0.2427, 0.2989], ["O", "4e", 0.3887, 0.6106, 0.8133], ["O", "4e", 0.4795, 0.6033, 0.3853]], "relaxed_in": "r²SCAN+U (U = 2.5 eV on Fe)", "starting_structure": "a measured one from the Crystallography Open Database"}, "ground_state": {"method": "r²SCAN+U", "program": "dft", "energy_above_hull_meV_per_atom": 0, "magnetic_order": "antiferromagnetic"}, "notes_on_the_results": {"notes": ["The anisotropy is not settled, since the spins' response to spin–orbit coupling comes out unstable. An unstable response may be the method's fault, or the calculated collinear order may be no minimum.", "The remaining notes are on the crystal's structure and ground state.", "The crystal's relaxation moved far from the starting structure."]}, "run_times": {"this_calculation": ["r²SCAN single point with force-theorem magnetic anisotropy, stopped by an error, 3 runs (88 atoms, 12 k-points, spin-polarised): 9.1 to 15 min each on 16 vCPUs (Intel Xeon), summing to 35 min."]}}